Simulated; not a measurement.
{"series": "Wet etching of GeF₃–H, with 3 further water molecules", "what_changes": "the etchant", "about": "These values are gathered from the members' own records, and the series may have further members that aren't given here. A pair of members is compared in the methods that have both. The methods disagree on it if two put it in opposite orders, each by more than any stated margin, and it's otherwise too close to tell if one is within that margin. Signs are counted likewise. A percentage is null where the mean size is within the margin. Agreement between methods doesn't show that they're right.", "quantities": [{"quantity": "the free-energy barrier at 25 °C, in kJ/mol, as the largest rise from the separate reactants, their complex or an intermediate", "methods_and_checks": ["Each cluster is a free molecule, whose name gives the bond that breaks after a dash, or as atoms 1 and 2 of its SMILES, and one step's rate isn't a film's etch rate. The functionals' values are def2-TZVPD single points by PySCF 2.15.1, in SMD water unless another continuum is named, on B3LYP-D4's structures, which a learned potential proposed, and with B3LYP-D4's vibrations. Any CCSD(T) is Psi4 1.11's DLPNO, with MP2's correction to the basis limit and ωB97M-V's solvation. The separate reactants are the cluster alone, and the etchant with its waters, each at 1 mol/L but for water, which is pure. Every method's barrier is along the path whose top is the lowest found by ωB97M-V, though it may start from a minimum beside that path, and every method's highest free energy is on that same path, which needn't be the lowest by the other methods. These calculations missed their check against measurements. ωB97M-V's barriers are 13 kJ/mol (17%) off on average for molecules in water, and order 49 of 53 clearly different pairs rightly, but its differences are about as far off as the measured ones are large. Against films' etch rates it's 27 kJ/mol (30%) off for Si, Ge and their compounds, and 44 (54%) too low for metals' oxides. It orders only 24 of 35 clear pairs of films rightly, and wrongly makes nitride faster than silica in dilute HF, and Ge slower than Si in H₂O₂.", {"for": ["H₂O₂, as an oxidant", "HO₂⁻, as an oxidant", "peracetic acid, as an oxidant"], "about": "In our oxidations by peroxides, ωB97M-V is on average 14 kJ/mol (about 12% of the barrier) above CCSD(T) at 100 highest saddles whose O–O is over 1.7 Å, by up to 49, but on average level with it at 292 shorter ones. So a barrier with a long O–O is probably too high, and its choice between two mechanisms with unlike O–O lengths is unreliable."}, {"for": ["H₂O₂, as an oxidant", "HO₂⁻, as an oxidant", "peracetic acid, as an oxidant"], "about": "The products' complex is the lowest oxidised form that was found, which may lie further steps beyond the last saddle."}], "members": [{"member": "HF", "note": "Associative.", "ωB97M-V": 84.1, "PBE0-D3(BJ)": 86.0, "r²SCAN-D4": 68.5, "LC-ωPBE-D3(BJ)": 88.4, "CCSD(T)": 109.1, "ωB97M-V in C-PCM": 83.2}, {"member": "F⁻", "note": "Associative.", "ωB97M-V": 98.0, "PBE0-D3(BJ)": 91.8, "r²SCAN-D4": 80.8, "LC-ωPBE-D3(BJ)": 96.3, "CCSD(T)": 114.6, "ωB97M-V in C-PCM": 98.7}, {"member": "HF₂⁻", "note": "Associative.", "ωB97M-V": 57.0, "PBE0-D3(BJ)": 56.9, "r²SCAN-D4": 44.6, "LC-ωPBE-D3(BJ)": 60.5, "CCSD(T)": 69.9, "ωB97M-V in C-PCM": 51.9}, {"member": "H₂O₂, as an oxidant", "note": "Oxidation in several steps.", "ωB97M-V": 109.7, "PBE0-D3(BJ)": 100.5, "r²SCAN-D4": 57.0, "LC-ωPBE-D3(BJ)": 135.6, "CCSD(T)": 125.3, "ωB97M-V in C-PCM": 103.4}, {"member": "HO₂⁻, as an oxidant", "note": "Oxidation in several steps.", "ωB97M-V": 112.8, "PBE0-D3(BJ)": 103.7, "r²SCAN-D4": 69.3, "LC-ωPBE-D3(BJ)": 133.9, "CCSD(T)": 119.5, "ωB97M-V in C-PCM": 114.6}, {"member": "peracetic acid, as an oxidant", "note": "Oxidation in several steps.", "ωB97M-V": 108.2, "PBE0-D3(BJ)": 91.4, "r²SCAN-D4": 51.6, "LC-ωPBE-D3(BJ)": 130.0, "ωB97M-V in C-PCM": 110.4}], "agreement": {"margin": 4.0, "all methods": {"on_each_member's_sign": {"agree": 6, "disagree": 0}, "on_each_pair's_order": {"agree": 6, "disagree": 7, "too_close_to_tell": 2}}, "PBE0-D3(BJ) against ωB97M-V": {"on_each_member's_sign": {"agree": 6, "disagree": 0}, "on_each_pair's_order": {"agree": 12, "disagree": 0, "too_close_to_tell": 3}, "mean_difference": -6.58, "mean_absolute_difference_as_percent_of_the_mean_size": 7.6, "mean_absolute_difference_in_changes_between_members_as_percent_of_their_mean_size": 33.8}, "r²SCAN-D4 against ωB97M-V": {"on_each_member's_sign": {"agree": 6, "disagree": 0}, "on_each_pair's_order": {"agree": 7, "disagree": 5, "too_close_to_tell": 3}, "mean_difference": -33.0, "mean_absolute_difference_as_percent_of_the_mean_size": 34.7, "mean_absolute_difference_in_changes_between_members_as_percent_of_their_mean_size": 98.0}, "LC-ωPBE-D3(BJ) against ωB97M-V": {"on_each_member's_sign": {"agree": 6, "disagree": 0}, "on_each_pair's_order": {"agree": 12, "disagree": 0, "too_close_to_tell": 3}, "mean_difference": 12.5, "mean_absolute_difference_as_percent_of_the_mean_size": 13.7, "mean_absolute_difference_in_changes_between_members_as_percent_of_their_mean_size": 57.3}, "ωB97M-V in C-PCM against ωB97M-V": {"on_each_member's_sign": {"agree": 6, "disagree": 0}, "on_each_pair's_order": {"agree": 13, "disagree": 0, "too_close_to_tell": 2}, "mean_difference": -1.27, "mean_absolute_difference_as_percent_of_the_mean_size": 3.0, "mean_absolute_difference_in_changes_between_members_as_percent_of_their_mean_size": 17.7}, "CCSD(T) against ωB97M-V": {"on_each_member's_sign": {"agree": 5, "disagree": 0}, "on_each_pair's_order": {"agree": 9, "disagree": 0, "too_close_to_tell": 1}, "mean_difference": 15.4, "mean_absolute_difference_as_percent_of_the_mean_size": 16.6, "mean_absolute_difference_in_changes_between_members_as_percent_of_their_mean_size": 29.4}}}, {"quantity": "the path's highest free energy above the separate reactants at 25 °C, in kJ/mol", "methods_and_checks": ["Each cluster is a free molecule, whose name gives the bond that breaks after a dash, or as atoms 1 and 2 of its SMILES, and one step's rate isn't a film's etch rate. The functionals' values are def2-TZVPD single points by PySCF 2.15.1, in SMD water unless another continuum is named, on B3LYP-D4's structures, which a learned potential proposed, and with B3LYP-D4's vibrations. Any CCSD(T) is Psi4 1.11's DLPNO, with MP2's correction to the basis limit and ωB97M-V's solvation. The separate reactants are the cluster alone, and the etchant with its waters, each at 1 mol/L but for water, which is pure. Every method's barrier is along the path whose top is the lowest found by ωB97M-V, though it may start from a minimum beside that path, and every method's highest free energy is on that same path, which needn't be the lowest by the other methods. These calculations missed their check against measurements. ωB97M-V's barriers are 13 kJ/mol (17%) off on average for molecules in water, and order 49 of 53 clearly different pairs rightly, but its differences are about as far off as the measured ones are large. Against films' etch rates it's 27 kJ/mol (30%) off for Si, Ge and their compounds, and 44 (54%) too low for metals' oxides. It orders only 24 of 35 clear pairs of films rightly, and wrongly makes nitride faster than silica in dilute HF, and Ge slower than Si in H₂O₂.", {"for": ["H₂O₂, as an oxidant", "HO₂⁻, as an oxidant", "peracetic acid, as an oxidant"], "about": "In our oxidations by peroxides, ωB97M-V is on average 14 kJ/mol (about 12% of the barrier) above CCSD(T) at 100 highest saddles whose O–O is over 1.7 Å, by up to 49, but on average level with it at 292 shorter ones. So a barrier with a long O–O is probably too high, and its choice between two mechanisms with unlike O–O lengths is unreliable."}, {"for": ["H₂O₂, as an oxidant", "HO₂⁻, as an oxidant", "peracetic acid, as an oxidant"], "about": "The products' complex is the lowest oxidised form that was found, which may lie further steps beyond the last saddle."}], "members": [{"member": "HF", "ωB97M-V": 84.1, "PBE0-D3(BJ)": 86.0, "r²SCAN-D4": 60.1, "LC-ωPBE-D3(BJ)": 88.4, "CCSD(T)": 109.1, "ωB97M-V in C-PCM": 83.2}, {"member": "F⁻", "ωB97M-V": 70.8, "PBE0-D3(BJ)": 69.5, "LC-ωPBE-D3(BJ)": 78.2, "CCSD(T)": 98.0, "ωB97M-V in C-PCM": 57.1}, {"member": "HF₂⁻", "ωB97M-V": 44.9, "PBE0-D3(BJ)": 46.9, "r²SCAN-D4": 35.7, "LC-ωPBE-D3(BJ)": 56.3, "CCSD(T)": 69.9, "ωB97M-V in C-PCM": 42.9}, {"member": "H₂O₂, as an oxidant", "ωB97M-V": 109.7, "PBE0-D3(BJ)": 100.5, "r²SCAN-D4": 57.0, "LC-ωPBE-D3(BJ)": 135.6, "CCSD(T)": 125.3, "ωB97M-V in C-PCM": 103.4}, {"member": "HO₂⁻, as an oxidant", "ωB97M-V": 48.2, "PBE0-D3(BJ)": 44.1, "r²SCAN-D4": 41.4, "LC-ωPBE-D3(BJ)": 74.2, "CCSD(T)": 65.3, "ωB97M-V in C-PCM": 54.0}, {"member": "peracetic acid, as an oxidant", "ωB97M-V": 108.2, "PBE0-D3(BJ)": 91.4, "r²SCAN-D4": 47.9, "LC-ωPBE-D3(BJ)": 130.0, "ωB97M-V in C-PCM": 110.4}]}, {"quantity": "the free energy of the whole reaction with the neutral reagent, between separate molecules with no explicit water at 25 °C, in kJ/mol", "methods_and_checks": ["Each cluster is a free molecule, whose name gives the bond that breaks after a dash, or as atoms 1 and 2 of its SMILES, and one step's rate isn't a film's etch rate. The functionals' values are def2-TZVPD single points by PySCF 2.15.1, in SMD water unless another continuum is named, on B3LYP-D4's structures, which a learned potential proposed, and with B3LYP-D4's vibrations. Any CCSD(T) is Psi4 1.11's DLPNO, with MP2's correction to the basis limit and ωB97M-V's solvation. The separate reactants are the cluster alone, and the etchant with its waters, each at 1 mol/L but for water, which is pure.", "Against eight measured equilibria, ωB97M-V's net reactions are 28 kJ/mol (109%) too favourable for the four in which HF replaces a borate's OH, and 6 (47%) off on average for the rest.", {"for": ["HF"], "about": "Against the NBS tables (Wagman et al., J. Phys. Chem. Ref. Data 11, Suppl. 2, 1982), ωB97M-V in SMD hydrates a lone HF 14 kJ/mol (43%) too weakly, and a water 4 kJ/mol (16%) too strongly, which by itself makes the side with HF too high."}], "members": [{"member": "HF", "ωB97M-V": 13.6, "PBE0-D3(BJ)": 17.9, "r²SCAN-D4": 1.3, "LC-ωPBE-D3(BJ)": 16.3, "CCSD(T)": 15.8, "ωB97M-V in C-PCM": 5.4}, {"member": "H₂O₂, as an oxidant", "ωB97M-V": -348.7, "PBE0-D3(BJ)": -346.3, "r²SCAN-D4": -350.1, "LC-ωPBE-D3(BJ)": -351.0, "CCSD(T)": -361.9, "ωB97M-V in C-PCM": -350.4}, {"member": "peracetic acid, as an oxidant", "ωB97M-V": -352.1, "PBE0-D3(BJ)": -347.3, "r²SCAN-D4": -344.0, "LC-ωPBE-D3(BJ)": -355.4, "CCSD(T)": -362.5, "ωB97M-V in C-PCM": -351.8}], "agreement": {"margin": 4.0, "all methods": {"on_each_member's_sign": {"agree": 2, "disagree": 0, "too_close_to_tell": 1}, "on_each_pair's_order": {"agree": 2, "disagree": 1}}, "PBE0-D3(BJ) against ωB97M-V": {"on_each_member's_sign": {"agree": 3, "disagree": 0}, "on_each_pair's_order": {"agree": 2, "disagree": 0, "too_close_to_tell": 1}, "mean_difference": 3.83, "mean_absolute_difference_as_percent_of_the_mean_size": 1.6, "mean_absolute_difference_in_changes_between_members_as_percent_of_their_mean_size": 0.7}, "r²SCAN-D4 against ωB97M-V": {"on_each_member's_sign": {"agree": 2, "disagree": 0, "too_close_to_tell": 1}, "on_each_pair's_order": {"agree": 2, "disagree": 0, "too_close_to_tell": 1}, "mean_difference": -1.87, "mean_absolute_difference_as_percent_of_the_mean_size": 3.1, "mean_absolute_difference_in_changes_between_members_as_percent_of_their_mean_size": 5.6}, "LC-ωPBE-D3(BJ) against ωB97M-V": {"on_each_member's_sign": {"agree": 3, "disagree": 0}, "on_each_pair's_order": {"agree": 2, "disagree": 0, "too_close_to_tell": 1}, "mean_difference": -0.967, "mean_absolute_difference_as_percent_of_the_mean_size": 1.2, "mean_absolute_difference_in_changes_between_members_as_percent_of_their_mean_size": 1.6}, "CCSD(T) against ωB97M-V": {"on_each_member's_sign": {"agree": 3, "disagree": 0}, "on_each_pair's_order": {"agree": 2, "disagree": 0, "too_close_to_tell": 1}, "mean_difference": -7.13, "mean_absolute_difference_as_percent_of_the_mean_size": 3.6, "mean_absolute_difference_in_changes_between_members_as_percent_of_their_mean_size": 4.2}, "ωB97M-V in C-PCM against ωB97M-V": {"on_each_member's_sign": {"agree": 3, "disagree": 0}, "on_each_pair's_order": {"agree": 2, "disagree": 0, "too_close_to_tell": 1}, "mean_difference": -3.2, "mean_absolute_difference_as_percent_of_the_mean_size": 1.4, "mean_absolute_difference_in_changes_between_members_as_percent_of_their_mean_size": 2.3}}}]}